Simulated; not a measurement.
{"formula": "La5Sb4S", "space_group": "I4/m", "property": "relaxed structure and formation energy", "method": {"name": "r²SCAN+rVV10", "program": "dft"}, "notes": ["A learned potential took the relaxation's first steps, and DFT finished it. No distortion of lower symmetry was looked for, except any that an order of spins or orbitals brings, so the crystal may be unstable against one.", "The values with spin–orbit coupling rest on a further run, with no atom moved. All the others leave it out.", "The hull is built from a list of measured and predicted phases of these elements, in the same method. Most of those were relaxed by a learned potential and then loosely by DFT, which in a few left the potential's cell as it was.", "The states at the Fermi level are averaged over about 0.1 eV.", "A label such as La1 counts that element's sites, in the structure's order.", "The formation energy is relative to double hcp La, rhombohedral Sb and orthorhombic S₈.", "Our list of phases has no other structure of this formula, so none was compared."], "structure": {"cell": {"a": 10.122, "c": 6.43}, "sites": [["La", "2a", 0, 0, 0], ["La", "8h", 0.2097, 0.4022, 0], ["Sb", "8h", 0.0961, 0.6995, 0], ["S", "2b", 0, 0, 0.5]], "relaxed_in": "r²SCAN+rVV10", "before_relaxation": {"source": "a calculated one from the Alexandria database", "space_group": "I4/m", "cell": {"a": 10.144, "c": 6.45}, "sites": [["La", "2a", 0, 0, 0], ["La", "8h", 0.2105, 0.4023, 0], ["Sb", "8h", 0.0957, 0.6993, 0], ["S", "2b", 0, 0, 0.5]]}}, "values": {"formation_energy_eV_per_atom": -1.687, "energy_above_hull_meV_per_atom": 22, "cohesive_energy_eV_per_atom": 5.23, "band_gap_eV": 0.0, "states_at_fermi_level_per_eV_per_atom": 0.26, "unenhanced_sommerfeld_coefficient_mJ_per_K2_per_mol_of_atoms": 0.61, "density_g_per_cm3": 6.12, "volume_Å3_per_atom": 32.94, "magnetic_order": "none", "formation_energy_with_spin_orbit_eV_per_atom": -1.691, "band_gap_with_spin_orbit_eV": 0.0, "states_at_fermi_level_with_spin_orbit_per_eV_per_atom": 0.26, "dimensions_of_bonding": 3, "is_polar": false, "nearest_neighbours_Å": {"La–S": 3.1, "La–Sb": 3.19}, "neighbours": {"La1": "4 Sb at 3.19 Å and 2 S at 3.21 Å", "La2": "1 S at 3.10 Å and 5 Sb (3 at 3.22, 1 at 3.23 and 1 at 3.26 Å)", "Sb": "6 La at 3.19 to 3.26 Å [octahedron, angles 86 to 93°]", "S": "6 La (4 at 3.10 and 2 at 3.21 Å) [SLa₆ octahedron]"}, "lowest_mixture_of_other_formulas": [{"formula": "LaSb", "space_group": "Fm-3m", "share_of_atoms": 0.8, "formation_energy_eV_per_atom": -1.52, "structure_is_from": "the Materials Project"}, {"formula": "LaS", "space_group": "Fm-3m", "share_of_atoms": 0.2, "formation_energy_eV_per_atom": -2.466, "structure_is_from": "the Materials Project"}], "energy_above_that_mixture_meV_per_atom": 22}, "notes_on_the_results": {"notes": ["The relaxed crystal is itself among the listed phases, one from Alexandria.", "No lower state came from starting with parallel spins."], "on_the_method": {"known_error": "On compounds with a large volume per atom in our tests, it missed measured formation enthalpies by 0.06 eV per atom and volumes by 1.7% on average. Its competing phases and elements may have used any of our builds. Put on one zero, their energies agreed within 0.13 meV per atom in nine of ten, but about one magnetic run in fifty ended in another state."}}, "run_times": {"relaxation_and_ground_state": ["The learned potential PET-MAD, first guess at the structure, which DFT may not use (10 atoms): 16 s on 4 vCPUs (AMD EPYC).", "r²SCAN+rVV10 single point, 5 runs (10 atoms): from 14 s (96 k-points, light settings) to 23 s (32 k-points, spin-polarised) on 4 vCPUs (Intel Xeon), summing to 84 s.", "r²SCAN+rVV10 relaxation (10 atoms, 108 k-points, 4 steps): 15 s on 4 vCPUs (Intel Xeon 6975P-C).", "r²SCAN+rVV10 single point with band energies (10 atoms, 160 k-points, bands at 107 k-points): 39 s on 4 vCPUs (Intel Xeon 6975P-C).", "r²SCAN+rVV10 single point with density of states (10 atoms, 81 k-points, 648-point k-mesh for the density of states): 16 s on 4 vCPUs (AMD EPYC 9R45).", "r²SCAN+rVV10+SOC single point with density of states (10 atoms, 81 k-points, 648-point k-mesh for the density of states): 27 s on 16 vCPUs (AMD EPYC).", "Together these used 19 vCPU-minutes."]}}